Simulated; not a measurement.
{"formula": "Ba2SmUS6", "space_group": "P2_1/c", "property": "electric field gradients and quadrupole couplings", "method": {"name": "r²SCAN+rVV10", "program": "our DFT code", "known_error": "In our tests on 74 crystals, none a known magnet or with a U, 83 quadrupole couplings lay typically 10% from the measured ones, but small ones can be far off, and in four salts with nearly degenerate d orbitals Fe's Mössbauer splittings were mostly 1.6 to 3 times too large."}, "notes": ["The gradients are for atoms at rest. Vzz is the tensor's principal value of largest size. A coupling is the size of eQVzz/h, for the isotope's tabulated quadrupole moment Q (Stone, IAEA, INDC(NDS)-0833, 2021). A site's number counts its element's sites in the structure's order.", "Spin–orbit coupling is left out, which can move the gradients at and beside U. In our tests it moved some heavy elements' by next to nothing, and Bi's in Bi₂Se₃ by over half.", "The gradients are those of the magnetic state, whose order, uneven filling of the orbitals or slight distortion can give a site a gradient or an asymmetry that the structure's symmetry forbids. Where it makes a site's atoms differ, the largest is given. An NQR line leaves out the hyperfine field of that order, which would split it.", "Any hyperfine field from the 4f moments of Sm is left out.", "The remaining notes are on the crystal's structure and ground state.", "Sm is calculated as trivalent, with its 4f electrons held in the core, so their moment and levels are left out. Its PAW file is pslibrary's, regenerated with an added f projector that was set by agreement with VASP.", "Sm's empty 4f level may really lie below the conduction band, and narrow the gap.", "A partly filled 5f shell has several states in r²SCAN, and a calculation can end in one that is up to 0.1 eV per atom above the lowest, with another gap and another ranking of the magnetic orders.", "The ground state's moments on uranium are the spins alone, without the orbital moments that spin–orbit coupling brings. The real moments on uranium, and their order, may be quite different, or they may vanish.", "r²SCAN puts the filled 5f levels of uranium too high and the empty ones too low, so the real gap may be much wider than r²SCAN's.", "With spin–orbit coupling a gap in r²SCAN+rVV10 is usually too narrow, so it needn't be nearer the real one than the gap without.", "The ground state's values with spin–orbit coupling are our DFT code's without it, plus the changes that VASP finds in r²SCAN, since our DFT code can't add it with our PAW files that hold 4f electrons in the core.", "r²SCAN+rVV10 can choose the wrong magnetic order, or give one to a crystal that really has none."], "caution": "Some of these results are doubtful; see the notes after them.", "structure": {"cell": {"a": 7.19, "b": 7.482, "c": 12.592, "beta": 124.75}, "sites": [["Ba", "4e", 0.2675, 0.0642, 0.7499], ["Sm", "2a", 0, 0, 0], ["U", "2d", 0.5, 0, 0.5], ["S", "4e", 0.1677, 0.0211, 0.2573], ["S", "4e", 0.2521, 0.6938, 0.0457], ["S", "4e", 0.3565, 0.2086, 0.0475]], "relaxed_in": "r²SCAN+rVV10", "starting_structure": "a calculated one from the Alexandria database"}, "values": {"sites": {"Ba": {"Vzz_1e21_V_per_m2": -4.58, "asymmetry": 0.18, "isotope": "137Ba", "quadrupole_coupling_size_MHz": 26.2, "highest_NQR_line_MHz": 13.1}, "Sm": {"Vzz_1e21_V_per_m2": null}, "U": {"Vzz_1e21_V_per_m2": null}, "S1": {"Vzz_1e21_V_per_m2": -0.49, "asymmetry": 0.6, "Vzz_axis": "at 59° to its shortest bond (to U)", "isotope": "33S", "quadrupole_coupling_size_MHz": 0.826, "highest_NQR_line_MHz": 0.437}, "S2": {"Vzz_1e21_V_per_m2": 1.3, "asymmetry": 0.6, "Vzz_axis": "at 84° to its shortest bond (to U)", "isotope": "33S", "quadrupole_coupling_size_MHz": 2.19, "highest_NQR_line_MHz": 1.16}, "S3": {"Vzz_1e21_V_per_m2": -1.55, "asymmetry": 0.74, "Vzz_axis": "at 80° to its shortest bond (to U)", "isotope": "33S", "quadrupole_coupling_size_MHz": 2.61, "highest_NQR_line_MHz": 1.42}}}, "ground_state": {"method": "r²SCAN+rVV10", "program": "our DFT code", "energy_above_hull_meV_per_atom": 0, "magnetic_order_without_4f_moments": "antiferromagnetic"}, "notes_on_the_results": {"notes": ["In 10²¹ V/m², Vzz comes out as +1.94 (asymmetry 0.73) at Sm. That isn't given as a value, since the 4f electrons are frozen as a round shell, which leaves out their own gradient.", "In 10²¹ V/m², Vzz comes out as −3.43 (asymmetry 0.94) at U. That isn't given as a value, since the f shell may be partly filled, and this calculation can't be relied on for which of its orbitals are filled.", "By Löwdin's projections, S1's p orbital along the axis of Vzz holds 1.56 electrons, and the two across it 1.55 each on average; S2's p orbital along the axis of Vzz holds 1.57 electrons, and the two across it 1.54 each on average; S3's p orbital along the axis of Vzz holds 1.60 electrons, and the two across it 1.54 each on average. These counts move charge from anions to cations, so they compare only between sites with like neighbours, and to about 0.03 electron. In our tests an imbalance of under 0.2 electron followed the gradient poorly.", "Where the asymmetry is near 1, Vzz's sign and axis say little.", "The remaining notes are on the crystal's structure and ground state.", "The ground state's band edges weren't searched for again with spin–orbit coupling, so its gap with that may be too wide."]}, "run_times": {"this_property": ["Our DFT code, r²SCAN+rVV10 single point with electric field gradients (40 atoms, 36 k-points, spin-polarised): 2.0 min on 16 vCPUs (Intel Xeon).", "Our DFT code, r²SCAN+rVV10 single point (40 atoms, 36 k-points, spin-polarised): 4.3 min on 16 vCPUs (Intel Xeon).", "Together these used 1.7 vCPU-hours."]}}